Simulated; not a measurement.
{"title": "Cd dissolved in Ti₂N", "series": ["Cd in conducting nitrides, between the sites", "Cd in conducting nitrides, on a metal's site", "Cd in conducting nitrides, on a non-metal's site", "Guests in Ti₂N, between the sites", "Guests in Ti₂N, on the N site", "Guests in Ti₂N, on the Ti site"], "method": "Plane-wave PAW DFT in our DFT code, in a neutral periodic cell of the ideal crystal, of fixed size, at 0 K, with no zero-point energy or spin–orbit coupling. The learned potential PET-MAD-S 1.6 proposed starting structures, and gives none of the values. r²SCAN relaxed them with quicker settings: a 2×2×2 k-mesh, a smearing of 0.2 eV, coarser grids, larger cores for a host's late metals, and plane waves that fade out around 390 eV. r²SCAN's energies are single points at those structures, on a 6×6×6 mesh (interpolated from a coarser one) with that cutoff at 510 eV and a search for lower electronic and magnetic states, and are extrapolated from a smearing of 0.1 eV to none. PBEsol, RPBE and optB86b-vdW gave single points on the coarse mesh, with spin only where r²SCAN has moments and with those structures stretched to each one's own lattice, and take r²SCAN's correction for the mesh.", "definitions": "A solution energy is that of putting one guest atom in the crystal, and is positive where that costs energy. The guest comes from hexagonal close-packed Cd. A removed host atom goes to a reservoir at either of two limits. Each is where the host meets that pure element (hexagonal close-packed Ti; N₂ gas) or, if that comes first, where the other element's vacancies cost nothing. Each method has its own limits, which are named as in r²SCAN. These are outer bounds, which ignore antisites, the host's other compounds and any that the guest would form. A relaxation volume is by how much the defect would swell the crystal at a fixed shape (which the bulk modulus also assumes), from the cell's pressure. The strain energy is roughly what that swelling would take off the solution energy, and hasn't been taken off. A route's highest saddle includes the making of any vacancy, and so is its activation energy in equilibrium, along its easiest direction. Routes and sites that aren't listed aren't compared, and may be lower.", "known_errors": "These solution energies haven't been checked against measurements. Interstitials' barriers in compounds haven't been checked against measurements. In compounds, activation energies were on average 51% off the measured ones, and 9 of 10 were too high. That misses our mark for the values. In tests, a final mesh 1.6 times as dense moved 9 solution energies by 0.03 eV on average (0.9% of their size, and 0.06 eV at most). Cells of twice the size moved 15 solution energies by 0.05 eV on average (1.4% of their size, and 0.19 eV at most). VASP in our DFT code's place moved 9 solution energies by 0.01 eV on average (0.3% of their size, and 0.03 eV at most).", "doubts": ["Some of these results are doubtful; see the notes after them."], "host": {"name": "Ti₂N", "structure": "anti-rutile", "space_group": "P4_2/mnm (136)", "r²SCAN lattice constants, Å": [4.935, 4.935, 3.023], "r²SCAN bulk modulus, GPa": 217, "supercell": "96 sites, at least 11.57 Å from their images", "formation energy, eV per atom": {"r²SCAN": -1.47, "PBEsol": -1.47, "RPBE": -1.18, "optB86b-vdW": -1.45}, "r²SCAN chemical potentials, in eV from the pure elements'": {"Ti-rich": {"Ti": 0.0, "N": -4.4}, "N-rich": {"Ti": -2.2, "N": 0.0}}}, "sites": {"on the Ti site": {"solution energy, eV": {"against pure Ti": {"r²SCAN": 4.18, "PBEsol": 4.16, "RPBE": 4.02, "optB86b-vdW": 4.11}, "Ti-rich": {"r²SCAN": 4.18, "PBEsol": 4.16, "RPBE": 4.02, "optB86b-vdW": 4.11}, "N-rich": {"r²SCAN": 1.98, "PBEsol": 1.95, "RPBE": 2.24, "optB86b-vdW": 1.93}}, "agreement": "r²SCAN, PBEsol, RPBE and optB86b-vdW put its value against pure Ti from 4.02 to 4.18 eV, a spread of 4% of r²SCAN's value.", "in r²SCAN": {"guest's nearest atoms' distances, Å": {"N": [2.23, 2.3, 2.3]}, "guest's moment, μB": 0.0, "relaxation volume, Å³": 6.0, "those distances in the perfect crystal, Å": {"N": [2.07, 2.07, 2.07]}, "guest's distance from the site, Å": 0.08, "largest move of a host atom, Å": 0.24, "strain energy of the fixed cell, eV": 0.02, "atoms around the guest (x y z from it, Å)": "N -1.59 -1.57 0.00; N 1.16 1.18 -1.60; N 1.16 1.18 1.60; Ti -0.47 -2.46 1.50; Ti -0.47 -2.46 -1.50; Ti -2.47 -0.45 1.50; Ti -2.47 -0.45 -1.50; Ti 2.07 2.09 0.00; Ti 2.53 -0.36 1.53; Ti 2.53 -0.36 -1.53; Ti -0.38 2.55 1.53; Ti -0.38 2.55 -1.53; Ti 0.06 0.08 3.04; Ti 0.06 0.08 -3.04"}}, "on the N site": {"solution energy, eV": {"against pure N": {"r²SCAN": 9.85, "PBEsol": 9.73, "RPBE": 8.96, "optB86b-vdW": 9.53}, "Ti-rich": {"r²SCAN": 5.45, "PBEsol": 5.31, "RPBE": 5.41, "optB86b-vdW": 5.18}, "N-rich": {"r²SCAN": 9.85, "PBEsol": 9.73, "RPBE": 8.96, "optB86b-vdW": 9.53}}, "agreement": "r²SCAN, PBEsol, RPBE and optB86b-vdW put its value against pure N from 8.96 to 9.85 eV, a spread of 9% of r²SCAN's value.", "in r²SCAN": {"guest's nearest atoms' distances, Å": {"Ti": [2.36, 2.38, 2.47, 2.56, 2.69, 2.83, 3.03, 3.06], "N": [2.7, 2.76, 3.01]}, "guest's moment, μB": 0.0, "relaxation volume, Å³": 17.1, "those distances in the perfect crystal, Å": {"Ti": [2.07, 2.07, 2.07, 2.07, 2.07, 2.07]}, "guest's distance from the site, Å": 2.15, "largest move of a host atom, Å": 0.74, "strain energy of the fixed cell, eV": 0.17, "atoms around the guest (x y z from it, Å)": "Ti -2.02 0.93 0.81; Ti 1.48 1.43 -1.20; Ti 1.67 -1.68 0.71; Ti -1.21 -2.07 -0.88; Ti 0.99 1.04 2.28; N 2.51 -0.47 -0.86; N -2.59 -0.42 -0.84; Ti -1.50 0.59 -2.32; N -0.06 -2.94 0.65; Ti -1.04 -1.87 2.14; Ti 1.41 -1.39 -2.34; N -0.02 2.10 -2.44; N 2.45 -0.46 2.16; Ti -1.03 3.04 -0.89; N -2.59 -0.43 2.21"}}, "added, as an interstitial": {"solution energy, eV": {"r²SCAN": 6.42, "PBEsol": 6.14, "RPBE": 6.3, "optB86b-vdW": 5.99}, "agreement": "r²SCAN, PBEsol, RPBE and optB86b-vdW put it from 5.99 to 6.42 eV, a spread of 7% of r²SCAN's value.", "in r²SCAN": {"form": "The guest lies off the sites, 1.93 Å from the nearest.", "guest's nearest atoms' distances, Å": {"Ti": [2.4, 2.4, 2.4, 2.4, 2.85, 2.85, 2.85, 2.85], "N": [2.66, 2.66, 2.66, 2.66]}, "guest's moment, μB": 0.0, "relaxation volume, Å³": 16.9, "atoms around the guest (x y z from it, Å)": "Ti 1.82 -1.31 0.86; Ti -1.82 1.31 0.86; Ti -1.31 -1.82 -0.86; Ti 1.31 1.82 -0.86; N -0.02 -2.55 0.74; N 2.55 -0.02 -0.74; N 0.02 2.55 0.74; N -2.55 0.02 -0.74; Ti -0.99 -1.46 2.24; Ti 0.99 1.46 2.24; Ti 1.46 -0.99 -2.24; Ti -1.46 0.99 -2.24; N 2.51 -0.02 2.28; N -0.02 -2.51 -2.28; N -2.51 0.02 2.28; N 0.02 2.51 -2.28", "strain energy of the fixed cell, eV": 0.16}}}, "compared": {"Ti-rich": {"lowest of these sites": {"r²SCAN": "Ti site", "PBEsol": "Ti site", "RPBE": "Ti site", "optB86b-vdW": "Ti site"}, "each route's highest saddle over the guest on its lowest site, eV": {"as an interstitial": {"r²SCAN": 2.56, "PBEsol": 2.3, "RPBE": 2.57, "optB86b-vdW": 2.18}, "by Ti vacancies": {"r²SCAN": 5.2, "PBEsol": 5.5, "RPBE": 4.72, "optB86b-vdW": 5.19}}, "lowest of these routes": {"r²SCAN": "as an interstitial", "PBEsol": "as an interstitial", "RPBE": "as an interstitial", "optB86b-vdW": "as an interstitial"}}, "N-rich": {"lowest of these sites": {"r²SCAN": "Ti site", "PBEsol": "Ti site", "RPBE": "Ti site", "optB86b-vdW": "Ti site"}, "each route's highest saddle over the guest on its lowest site, eV": {"as an interstitial": {"r²SCAN": 4.76, "PBEsol": 4.51, "RPBE": 4.35, "optB86b-vdW": 4.36}, "by Ti vacancies": {"r²SCAN": 3.0, "PBEsol": 3.29, "RPBE": 2.95, "optB86b-vdW": 3.02}}, "lowest of these routes": {"r²SCAN": "by Ti vacancies", "PBEsol": "by Ti vacancies", "RPBE": "by Ti vacancies", "optB86b-vdW": "by Ti vacancies"}}}, "notes_on_the_results": {"doubts": ["The route by Ti vacancies has doubts, which its own record lists."]}, "run_times": ["r²SCAN relaxation of the perfect supercell, in our DFT code (96 atoms): 59 s on 16 vCPUs (AMD EPYC).", "r²SCAN single points at the full cutoff, on the fine mesh with a search for lower electronic states, and on the coarse mesh, in our DFT code (96 atoms): 1,086 s on 16 vCPUs (Intel Xeon).", "single points in PBEsol, RPBE, optB86b-vdW, in our DFT code (96 atoms): 85 s on 8 vCPUs (AMD EPYC).", "relaxations of a reference crystal or molecule in each functional, in our DFT code, 8 runs (2 to 6 atoms): 7 to 43 s each on 8 vCPUs (AMD EPYC).", "a search for single sites' forms with the learned potential PET-MAD-S 1.6, which only proposes structures, 2 runs (96 atoms): 83 to 233 s each on 4 vCPUs (AMD EPYC).", "r²SCAN relaxations of one site, in our DFT code, 2 runs (96 atoms): 86 to 548 s each on 8 vCPUs (AMD EPYC 9755).", "r²SCAN single points at the full cutoff, on the fine mesh with a search for lower electronic states, and on the coarse mesh, in our DFT code, 6 runs (96 to 97 atoms): 29 to 48 s each on one H100.", "single points in PBEsol, RPBE, optB86b-vdW, in our DFT code, 3 runs (96 to 97 atoms): 10 to 41 s each on one H100.", "a search for forms and paths with the learned potential PET-MAD-S 1.6, which only proposes structures (97 atoms): 1,317 s on 8 vCPUs (AMD EPYC).", "a stretch of the search for the lowest path, which is many r²SCAN relaxations and elastic bands, in our DFT code (97 atoms): 195 s on one H100."]}